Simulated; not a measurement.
{"formula": "W3Mo13", "space_group": "Amm2", "property": "electric field gradients and quadrupole couplings", "method": {"name": "r²SCAN", "program": "dft", "known_error": "In our tests on 74 crystals, 83 quadrupole couplings of various elements lay typically 10% from the measured ones, and within 25% four times in five, though small ones can be far off."}, "notes": ["The gradients are for atoms at rest. Vzz is the tensor's principal value of largest size. A coupling is the size of eQVzz/h, for the isotope's tabulated quadrupole moment Q (Stone, IAEA, INDC(NDS)-0833, 2021). A site's number counts its element's sites in the structure's order.", "Spin–orbit coupling is left out, which can move the gradients at and beside W. In our tests it moved some heavy elements' by next to nothing, and Bi's in Bi₂Se₃ by over half.", "We haven't compared a gradient at W1 and W2 with measurement, so the known error doesn't cover it."], "caution": "Some of these results are doubtful; see the notes after them.", "structure": {"cell": {"a": 6.304, "b": 8.923, "c": 8.923}, "sites": [["W", "2a", 0, 0, 0], ["W", "4c", 0.2502, 0, 0.2508], ["Mo", "2a", 0, 0, 0.5009], ["Mo", "2b", 0.5, 0, 0.0002], ["Mo", "2b", 0.5, 0, 0.5007], ["Mo", "4c", 0.2502, 0, 0.7504], ["Mo", "4d", 0, 0.2497, 0.7505], ["Mo", "4e", 0.5, 0.2496, 0.7505], ["Mo", "8f", 0.2502, 0.2498, 0.5006]], "relaxed_in": "r²SCAN", "starting_structure": "a calculated one from the Alexandria database"}, "values": {"sites": {"W1": {"Vzz_1e21_V_per_m2": 1.75, "asymmetry": 0.98}, "W2": {"Vzz_1e21_V_per_m2": -1.82, "asymmetry": 0.24}, "Mo1": {"Vzz_1e21_V_per_m2": 1.04, "asymmetry": 0.07, "Vzz_axis": "along b", "isotope": "95Mo", "quadrupole_coupling_size_MHz": 0.555, "highest_NQR_line_MHz": 0.166}, "Mo2": {"Vzz_1e21_V_per_m2": -0.83, "asymmetry": 0.6, "Vzz_axis": "along c", "isotope": "95Mo", "quadrupole_coupling_size_MHz": 0.44, "highest_NQR_line_MHz": 0.124}, "Mo3": {"Vzz_1e21_V_per_m2": 0.74, "asymmetry": 0.86, "Vzz_axis": "along b", "isotope": "95Mo", "quadrupole_coupling_size_MHz": 0.392, "highest_NQR_line_MHz": 0.106}, "Mo4": {"Vzz_1e21_V_per_m2": -0.9, "asymmetry": 0.46, "Vzz_axis": "at 22° to its shortest bond (to W)", "isotope": "95Mo", "quadrupole_coupling_size_MHz": 0.479, "highest_NQR_line_MHz": 0.138}, "Mo5": {"Vzz_1e21_V_per_m2": 0.83, "asymmetry": 0.62, "Vzz_axis": "at 36° to its shortest bond (to Mo)", "isotope": "95Mo", "quadrupole_coupling_size_MHz": 0.442, "highest_NQR_line_MHz": 0.124}, "Mo6": {"Vzz_1e21_V_per_m2": -0.97, "asymmetry": 0.51, "Vzz_axis": "at 38° to its shortest bond (to Mo)", "isotope": "95Mo", "quadrupole_coupling_size_MHz": 0.513, "highest_NQR_line_MHz": 0.147}, "Mo7": {"Vzz_1e21_V_per_m2": -0.94, "asymmetry": 0.52, "Vzz_axis": "at 22° to its shortest bond (to W)", "isotope": "95Mo", "quadrupole_coupling_size_MHz": 0.498, "highest_NQR_line_MHz": 0.143}}}, "ground_state": {"method": "r²SCAN", "program": "dft", "energy_above_hull_meV_per_atom": 3, "magnetic_order": "none"}, "notes_on_the_results": {"notes": ["At Mo1, a coarser mesh of k-points changes the gradient by 5%.", "At Mo2, a coarser mesh of k-points changes the gradient by 9%.", "At Mo3, a coarser mesh of k-points changes the gradient by 22%.", "At Mo4, a coarser mesh of k-points changes the gradient by 11%.", "At Mo5, a coarser mesh of k-points changes the gradient by 15%.", "At Mo6, a coarser mesh of k-points changes the gradient by 12%.", "At Mo7, a coarser mesh of k-points changes the gradient by 9%.", "By Löwdin's projections, Mo1's d orbitals hold 5.25 electrons, and dxy + dx²−y² − (dxz + dyz)/2 − dz² is +0.02, with z along the axis of Vzz; Mo6's d orbitals hold 5.25 electrons, and dxy + dx²−y² − (dxz + dyz)/2 − dz² is −0.02, with z along the axis of Vzz; Mo7's d orbitals hold 5.24 electrons, and dxy + dx²−y² − (dxz + dyz)/2 − dz² is −0.02, with z along the axis of Vzz. These counts move charge from anions to cations, so they compare only between sites with like neighbours, and to about 0.03 electron. A positive imbalance makes Vzz more positive, but uneven p orbitals, which aren't counted, often outweigh it.", "At W1 and W2, a coarser mesh of k-points may change the gradient by up to a quarter, or by 0.04 × 10²¹ V/m² where it is small.", "Where the asymmetry is near 1, Vzz's sign and axis say little."]}, "run_times": {"this_property": ["r²SCAN single point with electric field gradients, 2 runs (16 atoms): 20 s (360 k-points) and 33 s (700 k-points) on 16 vCPUs (AMD EPYC).", "r²SCAN single point (16 atoms, 360 k-points): 36 s on 16 vCPUs (AMD EPYC).", "Together these used 24 vCPU-minutes."]}}